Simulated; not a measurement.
{"formula": "LiO3", "space_group": "Imm2", "property": "magnetic ordering temperature, exchange couplings and magnons", "method": {"name": "r²SCAN linear response, with a classical Monte Carlo", "program": "The DFT code and UppASD 6.0.2", "known_error": "Our tests had too few crystals with such spins to give its error."}, "notes": ["The spins are turned slightly, with all the electrons free to relax, and the energy is mapped on E = −Σ J e·e over pairs of unit vectors, so a positive J favours parallel spins.", "The response is on a k-mesh of 243 points, with 92 empty bands and a smearing of 0.05 eV.", "The Curie–Weiss temperature is much rougher than an ordering temperature, and can have the wrong sign where couplings compete.", "An element's sites are numbered as they come in the structure.", "The remaining notes are on the crystal's structure and ground state.", "r²SCAN can choose the wrong magnetic order, or give one to a crystal that really has none."], "caution": "Some of these results are doubtful; see the notes after them.", "values": {"neel_temperature_K": null}, "structure": {"cell": {"a": 2.898, "b": 4.953, "c": 5.413}, "sites": [["Li", "2a", 0, 0, 0], ["O", "2a", 0, 0, 0.5024], ["O", "4d", 0, 0.2231, 0.6422]], "relaxed_in": "r²SCAN", "starting_structure": "a calculated one from the Open Quantum Materials Database"}, "ground_state": {"method": "r²SCAN", "program": "dft", "energy_above_hull_meV_per_atom": 118, "magnetic_order": "antiferromagnetic"}, "notes_on_the_results": {"notes": ["None of the figures below is given as a value, since its spins lie on molecules or small clusters, whose atoms turn together, and the model takes each atom for a spin of its own.", "In this calculation it is an insulator. Its spins are O1 0.43 and O2 0.19 μB, with what they induce around them.", "The chief couplings in meV, each with the first atom's number of such neighbours and how their spins lie: O1–O2 +57.3 (2 at 1.34 Å, parallel), +0.03 (4 at 2.79 Å, half opposed), −5.6 (4 at 3.19 Å, opposed); O2–O2 +12.2 (1 at 2.21 Å, parallel), −0.13 (1 at 2.74 Å, opposed), +0.33 (2 at 2.90 Å, opposed), −4.0 (2 at 3.64 Å, opposed); O1–O1 −9.9 (2 at 2.90 Å, opposed).", "All of one atom's couplings add up to: O1 +160, O2 +89.3 meV. In such a sum each counts as positive where it favours this order. The model fades them out between 7 and 14 Å, and each sum is of the faded ones, though the chief couplings are given whole. In the model, parallel spins lie 26 meV per spin above this order, with the structure held.", "This order isn't quite stable in the model, but cooling it in UppASD finds nothing that is lower by a thousandth of its energy.", "In a classical Monte Carlo (UppASD) it orders at 34 K, against 460 K in mean field. In one direction its order has next to no stiffness, since its layers or chains are hardly coupled or since couplings cancel, and a lone layer or chain of such spins never quite orders. So the Monte Carlo's figure is only an estimate: the temperature at which the order spreads across the finite sample that was simulated, or across one of its layers. Whether and where the real crystal orders would depend on its anisotropy and on quantum fluctuations, which are left out. The Curie–Weiss temperature is +185 K.", "Magnons, by UppASD's linear spin-wave theory without anisotropy: their band is 1370 meV wide, and long waves travel at 98 km/s in the fastest direction. The long waves' speed in the slowest direction couldn't be settled.", "With the same couplings, quantum spins that all had one S would have mean-field and Curie–Weiss temperatures (S + 1)/S times as large as these classical ones. But the model's moments differ in size, and if the real spins do too, no such factor holds.", "The remaining notes are on the crystal's structure and ground state.", "Where a spin is spread over several atoms, as here, the gap in r²SCAN was typically about half of HSE06's in our tests."]}, "run_times": {"this_property": ["r²SCAN single point (8 atoms, 180 k-points, spin-polarised, light settings): 7 s on 4 vCPUs (AMD EPYC).", "r²SCAN single point with exchange couplings (8 atoms, 243 k-points, spin-polarised): 6.9 min on 4 vCPUs (AMD EPYC).", "UppASD, classical Heisenberg Monte Carlo temperature scan with the model's ground state and spin waves (6 spins and 2,692 couplings per cell, supercells of some thousands of spins): 34 s on 16 vCPUs (AMD EPYC).", "Together these used 37 vCPU-minutes."]}}